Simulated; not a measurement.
{"formula": "PdPt2Ga6", "space_group": "P-3m1", "property": "electric field gradients and quadrupole couplings", "method": {"name": "r²SCAN", "program": "our DFT code", "known_error": "These runs use's own PAW data, which differ from the ground state's."}, "notes": ["The gradients are for atoms at rest. Vzz is the tensor's principal value of largest size. A coupling is the size of eQVzz/h, for the isotope's tabulated quadrupole moment Q (Stone, IAEA, INDC(NDS)-0833, 2021). A site's number counts its element's sites in the structure's order.", "Spin–orbit coupling is left out, which can move the gradients at and beside Pt. In our tests it moved some heavy elements' by next to nothing, and Bi's in Bi₂Se₃ by over half.", "We haven't compared a gradient at Pt with measurement, so the known error doesn't cover it."], "caution": "Some of these results are doubtful; see the notes after them.", "values": {"sites": {"Pd": {"Vzz_1e21_V_per_m2": 0.65, "asymmetry": 0.0, "isotope": "105Pd", "quadrupole_coupling_size_MHz": 10.4, "highest_NQR_line_MHz": 3.13}, "Pt": {"Vzz_1e21_V_per_m2": -1.96, "asymmetry": 0.0, "Vzz_axis": "along c (towards a neighbouring Ga)"}, "Ga1": {"Vzz_1e21_V_per_m2": 1.59, "asymmetry": 0.0, "isotope": "69Ga", "quadrupole_coupling_size_MHz": 6.56, "highest_NQR_line_MHz": 3.28}, "Ga2": {"Vzz_1e21_V_per_m2": -1.59, "asymmetry": 0.0, "isotope": "69Ga", "quadrupole_coupling_size_MHz": 6.57, "highest_NQR_line_MHz": 3.28}, "Ga3": {"Vzz_1e21_V_per_m2": -0.63, "asymmetry": 0.0, "isotope": "69Ga", "quadrupole_coupling_size_MHz": 2.59, "highest_NQR_line_MHz": 1.29}}}, "structure": {"cell": {"a": 4.179, "c": 10.334}, "sites": [["Pd", "1a", 0, 0, 0], ["Pt", "2d", "1/3", "2/3", 0.332], ["Ga", "2c", 0, 0, 0.2486], ["Ga", "2d", "1/3", "2/3", 0.0835], ["Ga", "2d", "1/3", "2/3", 0.5812]], "relaxed_in": "r²SCAN", "starting_structure": "a calculated one from the Alexandria database"}, "ground_state": {"method": "r²SCAN", "program": "our DFT code", "energy_above_hull_meV_per_atom": 8, "magnetic_order": "none"}, "notes_on_the_results": {"notes": ["At Pt, a coarser mesh of k-points changes the gradient by 20%.", "By Löwdin's projections in our DFT code, Pt's d orbitals hold 8.99 electrons, and dxy + dx²−y² − (dxz + dyz)/2 − dz² is 0.00, with z along the axis of Vzz. These counts move charge from anions to cations, so they compare only between sites with like neighbours, and to about 0.03 electron. A positive imbalance makes Vzz more positive, but uneven p orbitals, which aren't counted, often outweigh it.", "The gradient at Pd and Pt is what is left of large parts that cancel. In our repeats of gradients over 0.3 × 10²¹ V/m² that passed our other checks, our DFT code's and VASP's sizes differed by over a quarter at 3 of 36 sites of Pd.", "At Pd, Ga1, Ga2 and Ga3, a coarser mesh of k-points may change the gradient by up to a quarter, or by 0.04 × 10²¹ V/m² where it is small."]}, "run_times": {"this_property": ["Our DFT code, r²SCAN single point with electric field gradients (9 atoms, 3,087 k-points): 96 s on 4 vCPUs (Intel Xeon).", "Our DFT code, r²SCAN single point with electric field gradients on a coarser k-mesh as a check (9 atoms, 1,125 k-points): 50 s on 4 vCPUs (Intel Xeon).", "Our DFT code, r²SCAN single point (9 atoms, 576 k-points): 18 s on 4 vCPUs (AMD EPYC).", "Together these used 11 vCPU-minutes."]}}